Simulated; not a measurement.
{"formula": "Ni3Cu", "space_group": "R-3m", "property": "magnetic moments under pressure", "method": {"name": "r²SCAN, from cells of slightly less and more volume with the shape and atoms relaxed, at 0 K", "program": "dft", "known_error": "In our tests of r²SCAN on three strongly magnetic metals, the net moment's fall with pressure was within 12% of the measured one in two of them, but three times too small in YFe₂, and in 29 crystals whose d ln m/d ln V was 1 or more, another meta-GGA found no magnetic order in half, and typically differed by a factor of two in the rest."}, "notes": ["The remaining notes are on the crystal's structure and ground state.", "r²SCAN can give a metal moments that are too large, or that the real one lacks, and can choose the wrong order."], "caution": "The crystal's structure or ground state is in some doubt; see the notes after the results.", "structure": {"cell": {"a": 2.472, "c": 24.301}, "sites": [["Ni", "3a", 0, 0, 0], ["Ni", "6c", 0, 0, 0.2516], ["Cu", "3b", 0, 0, 0.5]], "relaxed_in": "r²SCAN", "starting_structure": "a calculated one from the Alexandria database"}, "values": {"log_moment_slope_with_log_volume": 1.14, "hydrostatic_bulk_modulus_GPa": 202}, "ground_state": {"method": "r²SCAN", "program": "dft", "energy_above_hull_meV_per_atom": 26, "magnetic_order": "ferromagnetic", "kind_of_order_is_decided_in_this_method": false}, "notes_on_the_results": {"notes": ["With 2% less and more volume (steps of 0.02 in ln V), and the shape and atoms relaxed, in the same magnetic order, the pressure changes by +4.24 and −3.83 GPa, which is a bulk modulus of 202 GPa. Each 1% of volume changes a by 0.33% and c by 0.33%.", "The integral of the spin density's size, which is 0.64 μB per atom, changes by −2.22% when squeezed and by +2.35% when stretched, so d ln m/d ln V is 1.14. The net moment changes by −0.042 and +0.045 μB per formula unit.", "The remaining notes are on the crystal's structure and ground state.", "The magnetic order is undecided, since the lowest states are too close to rank with confidence."]}, "run_times": {"this_property": ["r²SCAN relaxation in a fixed cell, 5 runs (4 atoms, 5,488 k-points, spin-polarised): from 16 s (1 step) to 26 s (3 steps) on 16 vCPUs (AMD EPYC), summing to 1.7 min."]}}